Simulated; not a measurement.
{"formula": "LaBC", "space_group": "P2_12_12_1", "property": "relaxed structure and formation energy", "method": {"name": "r²SCAN", "program": "dft", "known_error": "On alloys and other crystals with few anions or none in our tests, it missed measured formation enthalpies by 0.05 eV per atom and volumes by 1.5% on average. Its competing phases and elements may have used any of our builds. Put on one zero, their energies agreed within 0.13 meV per atom in nine of ten, but about one magnetic run in fifty ended in another state."}, "notes": ["A learned potential took the relaxation's first steps, and DFT finished it. No distortion of lower symmetry was looked for, except any that an order of spins or orbitals brings, so the crystal may be unstable against one.", "The hull is built from a list of measured and predicted phases of these elements, in the same method. Most of those were relaxed by a learned potential and then loosely by DFT, which in a few left the potential's cell as it was.", "The states at the Fermi level are averaged over about 0.1 eV.", "A label such as La1 counts that element's sites, in the structure's order.", "The formation energy is relative to double hcp La, α-rhombohedral B and graphite.", "Our list of phases has no other structure of this formula, so none was compared."], "structure": {"cell": {"a": 8.688, "b": 8.731, "c": 12.401}, "sites": [["La", "4a", 0.0527, 0.0967, 0.1425], ["La", "4a", 0.0606, 0.6956, 0.6299], ["La", "4a", 0.1575, 0.9934, 0.4216], ["La", "4a", 0.1634, 0.5933, 0.9038], ["La", "4a", 0.2446, 0.2905, 0.6756], ["B", "4a", 0.0191, 0.8862, 0.9616], ["B", "4a", 0.0594, 0.3003, 0.3207], ["B", "4a", 0.0965, 0.9676, 0.7441], ["B", "4a", 0.1182, 0.3956, 0.2142], ["B", "4a", 0.1839, 0.311, 0.9945], ["C", "4a", 0.0225, 0.3072, 0.4372], ["C", "4a", 0.0563, 0.8898, 0.8455], ["C", "4a", 0.1381, 0.9994, 0.6326], ["C", "4a", 0.1462, 0.3919, 0.0955], ["C", "4a", 0.2485, 0.2972, 0.8863]], "relaxed_in": "r²SCAN", "before_relaxation": {"source": "a calculated one from the Materials Project", "space_group": "P2_12_12_1", "cell": {"a": 8.68, "b": 8.723, "c": 12.393}, "sites": [["La", "4a", 0.0516, 0.0966, 0.1423], ["La", "4a", 0.0612, 0.6959, 0.6304], ["La", "4a", 0.1584, 0.9932, 0.4214], ["La", "4a", 0.1619, 0.5931, 0.9038], ["La", "4a", 0.245, 0.2902, 0.6748], ["B", "4a", 0.0187, 0.8868, 0.9613], ["B", "4a", 0.0604, 0.3002, 0.321], ["B", "4a", 0.097, 0.9681, 0.7438], ["B", "4a", 0.1183, 0.3952, 0.2141], ["B", "4a", 0.1839, 0.3107, 0.994], ["C", "4a", 0.024, 0.3072, 0.4377], ["C", "4a", 0.0557, 0.89, 0.845], ["C", "4a", 0.1393, 0.9993, 0.6322], ["C", "4a", 0.1456, 0.3916, 0.0951], ["C", "4a", 0.2474, 0.2972, 0.8854]]}}, "values": {"formation_energy_eV_per_atom": -0.489, "energy_above_hull_meV_per_atom": 0, "cohesive_energy_eV_per_atom": 6.4, "band_gap_eV": 0.0, "states_at_fermi_level_per_eV_per_atom": 0.31, "unenhanced_sommerfeld_coefficient_mJ_per_K2_per_mol_of_atoms": 0.73, "density_g_per_cm3": 5.71, "volume_Å3_per_atom": 15.68, "magnetic_order": "none", "dimensions_of_bonding": 3, "is_polar": false, "nearest_neighbours_Å": {"B–C": 1.46, "La–C": 2.61}, "neighbours": {"La1": "4 C (1 at 2.76, 1 at 2.79 and 2 at 2.82 Å), 6 B at 2.80 to 2.91 Å and 8 La at 3.62 to 3.99 Å [1 more B at 3.35 Å]", "La2": "6 C at 2.69 to 3.45 Å, 6 B at 2.78 to 3.08 Å and 8 La at 3.62 to 4.00 Å [2 more C at 3.74 to 3.82 Å]", "La3": "5 C at 2.62 to 2.99 Å, 5 B at 3.04 to 3.13 Å and 8 La at 3.64 to 4.02 Å [1 more B at 3.52 Å]", "La4": "6 C at 2.70 to 3.16 Å, 5 B at 2.71 to 3.11 Å and 8 La at 3.61 to 4.06 Å [1 more B at 3.52 Å]", "La5": "5 C at 2.61 to 3.09 Å, 4 B at 2.85 to 3.21 Å and 10 La at 3.61 to 4.23 Å [1 more B at 3.49 Å]", "B1": "2 C at 1.48 Å (153° apart) and 5 La at 2.91 to 3.04 Å", "B2": "1 C at 1.48 Å, 1 B at 1.64 Å (C–B–B 146°) and 5 La at 2.78 to 3.08 Å", "B3 and B5": "2 C at 1.46 to 1.48 Å (155 to 163° apart) and 4 La at 2.71 to 3.11 Å", "B4": "1 C at 1.49 Å, 1 B at 1.64 Å (C–B–B 146°) and 6 La at 2.82 to 3.08 Å", "C1, C2 and C4": "2 B at 1.47 to 1.49 Å (152 to 154° apart) and 5 La at 2.69 to 3.17 Å", "C3 and C5": "1 B at 1.46 Å and 5 La at 2.61 to 2.84 Å"}, "lowest_mixture_of_other_formulas": [{"formula": "La2BC2", "space_group": "C2/m", "share_of_atoms": 0.667, "formation_energy_eV_per_atom": -0.435, "structure_is_from": "OQMD"}, {"formula": "LaB4", "space_group": "P4/mbm", "share_of_atoms": 0.167, "formation_energy_eV_per_atom": -0.623, "structure_is_from": "the Materials Project"}, {"formula": "LaB2C2", "space_group": "P4/mbm", "share_of_atoms": 0.167, "formation_energy_eV_per_atom": -0.525, "structure_is_from": "the Materials Project"}], "energy_above_that_mixture_meV_per_atom": -8}, "notes_on_the_results": {"notes": ["Through its 4 to 6 C, each La shares a face with 0 to 1 La, edges with 4 to 7 La, and corners with 8 to 12 La (La–C–La 70 to 175°). That count leaves out B.", "The relaxed crystal is itself among the listed phases, one from the Materials Project, and the Materials Project or the COD lists a sample in its space group.", "No lower state came from starting with parallel or opposed spins."]}, "run_times": {"relaxation_and_ground_state": ["The learned potential PET-MAD, first guess at the structure, which DFT may not use (60 atoms): 14 s on 4 vCPUs (Intel Xeon).", "r²SCAN single point, 13 runs: from 27 s (60 atoms, 32 k-points, light settings) to 2.2 min (120 atoms, 16 k-points, spin-polarised, light settings) on 16 vCPUs (AMD EPYC), summing to 15 min.", "r²SCAN relaxation (60 atoms, 54 k-points, 8 steps): 1.9 min on 16 vCPUs (AMD EPYC).", "r²SCAN single point with band energies (60 atoms, 72 k-points, bands at 70 k-points): 2.9 min on 16 vCPUs (AMD EPYC).", "Together these used 5.3 vCPU-hours."]}}